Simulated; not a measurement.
{"formula": "MgCrO4", "space_group": "Cmcm", "property": "Seebeck coefficient against doping and temperature", "of": {"carriers": "holes"}, "method": {"name": "Boltzmann equation at a constant relaxation time, on HSE06's bands with spin–orbit coupling, as our own script fitted them to its levels and r²SCAN's", "program": "The DFT code and BoltzTraP2 26.3.1"}, "notes": ["BoltzTraP2 interpolated the bands from 121 k-points that symmetry leaves distinct, and misses further points near the edges by about 1 meV.", "Each mass is that of one parabolic band with as many holes and the same conductivity or Seebeck coefficient.", "The values without an axis are for grains of all orientations side by side.", "While one sign of carrier conducts, the coefficient depends on how the relaxation time changes with energy, and not on its length. The second set of values has scattering in proportion to the density of states, which in doped crystals missed measurements by more, nearly always falling short, and sometimes had the wrong sign.", "Doping only moves the Fermi level in the static crystal's bands, which is crude at 10²¹ per cm³. Phonon drag and polarons are left out, and whether the crystal can be so doped or so heated isn't calculated.", "The remaining notes are on the crystal's structure and ground state.", "In a chromate or an alkali metal's vanadate, the gap in r²SCAN can be too wide, as four were by 15 to 23% in our tests."], "caution": "Some of these results are doubtful; see the notes after them.", "structure": {"cell": {"a": 5.485, "b": 8.314, "c": 6.345}, "sites": [["Mg", "4a", 0, 0, 0], ["Cr", "4c", 0, 0.3587, 0.25], ["O", "8f", 0, 0.2467, 0.0438], ["O", "8g", 0.2479, 0.973, 0.25]], "relaxed_in": "r²SCAN", "starting_structure": "a calculated one from the Materials Project"}, "values": {"net_doping_per_cm3": [1e+18, 1e+19, 1e+20, 1e+21], "seebeck_coefficient_microvolt_per_K": {"300 K": [622, 424, 234, 97], "600 K": [735, 536, 341, 168], "900 K": [794, 596, 398, 210]}, "seebeck_coefficient_with_scattering_by_density_of_states_microvolt_per_K": {"300 K": [556, 359, 172, 36], "600 K": [654, 456, 261, 94], "900 K": [716, 518, 321, 140]}, "seebeck_coefficient_by_axis_microvolt_per_K": {"a": {"300 K": [629, 431, 242, 108], "600 K": [748, 550, 355, 180], "900 K": [806, 607, 410, 220]}, "b": {"300 K": [612, 414, 223, 77], "600 K": [710, 512, 316, 141], "900 K": [765, 567, 370, 183]}, "c": {"300 K": [603, 405, 214, 54], "600 K": [688, 490, 294, 117], "900 K": [753, 555, 358, 177]}}, "conductivity_over_relaxation_time_1e18_per_ohm_m_s": {"300 K": [0.013, 0.13, 1.3, 12], "600 K": [0.012, 0.12, 1.2, 11], "900 K": [0.01, 0.1, 1.0, 9.6]}, "conductivity_over_relaxation_time_by_axis_1e18_per_ohm_m_s": {"a": {"300 K": [0.025, 0.25, 2.5, 24], "600 K": [0.024, 0.24, 2.4, 24], "900 K": [0.022, 0.22, 2.2, 22]}, "b": {"300 K": [0.012, 0.12, 1.1, 8.7], "600 K": [0.0089, 0.089, 0.87, 7.2], "900 K": [0.0068, 0.068, 0.67, 5.9]}, "c": {"300 K": [0.0036, 0.036, 0.34, 2.3], "600 K": [0.0024, 0.024, 0.23, 1.7], "900 K": [0.0017, 0.017, 0.17, 1.4]}}, "fermi_level_below_the_valence_band_top_eV": {"300 K": [-0.12, -0.06, 0.01, 0.12], "600 K": [-0.3, -0.18, -0.06, 0.09], "900 K": [-0.52, -0.34, -0.16, 0.04]}, "conductivity_mass_in_electron_masses": {"300 K": [2.1, 2.1, 2.2, 2.4], "600 K": [2.4, 2.4, 2.4, 2.6], "900 K": [2.7, 2.7, 2.8, 2.9]}, "seebeck_mass_in_electron_masses": {"300 K": [2.7, 2.7, 2.8, 3.5], "600 K": [3.2, 3.2, 3.3, 3.6], "900 K": [3.4, 3.4, 3.4, 3.5]}, "highest_power_factor_over_relaxation_time_1e10_W_per_m_K2_s": {"300 K": 11, "600 K": 30, "900 K": 42}, "doping_at_that_power_factor_per_cm3": {"300 K": 1e+21, "600 K": 1e+21, "900 K": 1e+21}, "seebeck_coefficient_at_that_power_factor_microvolt_per_K": {"300 K": 97, "600 K": 168, "900 K": 210}, "with_a_coefficient_of_at_least_100_microvolt_per_K": {"highest_power_factor_over_relaxation_time_1e10_W_per_m_K2_s": {"300 K": 11}, "doping_at_that_power_factor_per_cm3": {"300 K": 9e+20}, "seebeck_coefficient_at_that_power_factor_microvolt_per_K": {"300 K": 101}}, "gap_of_these_bands_eV": 3.78}, "ground_state": {"method": "r²SCAN", "program": "dft", "energy_above_hull_meV_per_atom": 0, "magnetic_order": "none"}, "notes_on_the_results": {"notes": ["The bands are r²SCAN's, corrected by a fit to HSE06's own levels at 43 k-points. Near the edges the fit misses a point that is left out of it by about 1 meV, on average.", "The bands have a gap of 3.78 eV, against a gap of 2.67 eV in r²SCAN with spin–orbit coupling.", "Within 0.3 eV of their top, the valence bands have maxima at Γ (one valley) and at the zone-boundary point k = (0, 0, 0.5) (one valley, 0.11 eV lower). Here k is in the reciprocal axes of the conventional cell. Valleys with a barrier of under 15 meV between them count as one.", "The highest power factor is sought among the dopings of 10¹⁷ to 10²¹ per cm³ that give the coefficient the carriers' own sign, and leave the Fermi level within 0.5 eV of the gap. At 300, 600 and 900 K it is still rising at one of those limits. At 300 K its coefficient is under 100 μV/K in size, so the carriers' own conduction of heat would leave a poor thermoelectric."], "on_the_method": {"known_error": "In our only tests with gaps over 1 eV in r²SCAN, on three oxides and TiCoSb, whose gaps reach 2.2 eV, it fell short of all 14 measured coefficients, typically by a third."}}, "run_times": {"this_property": ["r²SCAN+SOC single point with band energies, 3 runs (12 atoms, 60 k-points): from 6 s (bands at 12 k-points) to 14 s (bands at 97 k-points) on 16 vCPUs (AMD EPYC), summing to 32 s.", "r²SCAN+SOC single point with band energies (12 atoms, 60 k-points, bands at 4 k-points): 14 s on 4 vCPUs (AMD EPYC).", "Gaussian-process model of a hybrid's correction to the bands, 3 runs: 1 to 2 s each on 4 vCPUs (AMD EPYC), summing to 4 s.", "HSE06+SOC single point with band energies, 2 runs (12 atoms, 36 k-points, light settings): 72 s (bands at 13 k-points) and 97 s (bands at 18 k-points) on 16 vCPUs (AMD EPYC).", "BoltzTraP2, band interpolation and Boltzmann transport (12 atoms, 11 bands, 121 irreducible k-points): 6 s on 4 vCPUs (AMD EPYC).", "BoltzTraP2, band interpolation and search for valleys (12 atoms, 11 bands, 121 irreducible k-points): 3 s on 4 vCPUs (AMD EPYC).", "Together these used 55 vCPU-minutes."]}}